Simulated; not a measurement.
{"formula": "FeAl2B2", "space_group": "P4/mbm", "property": "relaxed structure and formation energy", "method": {"name": "r²SCAN", "program": "dft", "known_error": "On magnetic metals in our tests, it missed measured formation enthalpies by 0.08 eV per atom and volumes by 2% on average. Its competing phases and elements may have used one too. Put on one zero, their energies agreed within 0.13 meV per atom in nine of ten, but about one magnetic run in fifty ended in another state."}, "notes": ["A learned potential took the relaxation's first steps, and DFT finished it. No distortion of lower symmetry was looked for, except any that an order of spins or orbitals brings, so the crystal may be unstable against one.", "The hull is built from a list of measured and predicted phases of these elements, in the same method. Most of those were relaxed by a learned potential and then loosely by DFT, which in a few left the potential's cell as it was.", "In our tests the cohesive energies of 22 transition metals missed by 0.4 eV per atom on average, and a compound carries its elements' errors in proportion.", "The states at the Fermi level are averaged over about 0.1 eV.", "The formation energy is relative to ferromagnetic bcc Fe, fcc Al and α-rhombohedral B.", "Our list of phases has no other structure of this formula, so none was compared.", "r²SCAN puts the magnetic metals Cr, Fe and Co too low in energy beside many of their compounds, so one that has been made can seem unstable, most of all where that element is among its competing phases. In our tests, the formation energies of CoSb, Co₂P, Zr₂Co, HfCo₂, FeGe, FeSi and Cr₃Si lay about 0.1 to 0.2 eV per atom above measured ones, but those of Pt's alloys with Cr or Fe (CrPt₃, FePt, FePt₃ and Fe₃Pt) lay about as far below.", "r²SCAN can give a metal moments that are too large, or that the real one lacks, and can choose the wrong order."], "caution": "Some of these results are doubtful; see the notes after them.", "structure": {"cell": {"a": 5.497, "c": 3.153}, "sites": [["Fe", "2a", 0, 0, 0], ["Al", "4h", 0.1855, 0.6855, 0.5], ["B", "4g", 0.3906, 0.8906, 0]], "relaxed_in": "r²SCAN", "before_relaxation": {"source": "a calculated one from the Alexandria database", "space_group": "P4/mbm", "cell": {"a": 5.531, "c": 3.152}, "sites": [["Fe", "2a", 0, 0, 0], ["Al", "4h", 0.1851, 0.6851, 0.5], ["B", "4g", 0.3907, 0.8907, 0]]}}, "values": {"formation_energy_eV_per_atom": -0.126, "energy_above_hull_meV_per_atom": 66, "cohesive_energy_eV_per_atom": 4.97, "band_gap_eV": 0.0, "states_at_fermi_level_per_eV_per_atom": 0.3, "unenhanced_sommerfeld_coefficient_mJ_per_K2_per_mol_of_atoms": 0.71, "density_g_per_cm3": 4.58, "volume_Å3_per_atom": 9.53, "magnetic_order": "antiferromagnetic", "kind_of_order_is_decided_in_this_method": false, "net_moment_μB_per_formula_unit": 0.0, "dimensions_of_bonding": 3, "is_polar": false, "nearest_neighbours_Å": {"B–B": 1.7, "Fe–B": 2.23, "Al–B": 2.24}, "neighbours": {"Fe": "4 B at 2.23 Å and 8 Al at 2.55 Å", "Al": "6 B (2 at 2.24 and 4 at 2.30 Å) and 4 Fe at 2.55 Å", "B": "1 B at 1.70 Å, 2 Fe at 2.23 Å and 6 Al (2 at 2.24 and 4 at 2.30 Å)"}, "shortest_distances_of_other_pairs_Å": {"Al–Al": 2.84, "Fe–Fe": 3.15}, "lowest_mixture_of_other_formulas": [{"formula": "Al23B50", "space_group": "P-1", "share_of_atoms": 0.387, "formation_energy_eV_per_atom": -0.065, "structure_is_from": "the Materials Project"}, {"formula": "Fe2AlB2", "space_group": "Cmmm", "share_of_atoms": 0.338, "formation_energy_eV_per_atom": -0.314, "structure_is_from": "the Materials Project"}, {"formula": "Fe4Al13", "space_group": "C2/m", "share_of_atoms": 0.275, "formation_energy_eV_per_atom": -0.221, "structure_is_from": "the Materials Project"}], "energy_above_that_mixture_meV_per_atom": 66}, "notes_on_the_results": {"notes": ["The relaxed crystal is itself among the listed phases, one from Alexandria.", "The magnetic order is undecided, since the lowest states are too close to rank with confidence."]}, "run_times": {"relaxation_and_ground_state": ["The learned potential PET-OMat, first guess at the structure, which DFT may not use (10 atoms): 11 s on 4 vCPUs (Intel Xeon).", "r²SCAN single point, 10 runs (10 atoms): from 6 s (448 k-points, light settings) to 25 s (900 k-points, spin-polarised) on 4 vCPUs, summing to 2.2 min.", "r²SCAN single point, 12 runs (spin-polarised): from 6 s (20 atoms, 192 k-points, light settings) to 32 s (20 atoms, 256 k-points, light settings) on 16 vCPUs, summing to 2.0 min.", "r²SCAN relaxation, 10 runs (10 atoms, spin-polarised): from 7 s (384 k-points, 5 steps) to 13 s (900 k-points, 6 steps) on 16 vCPUs (AMD EPYC), summing to 98 s.", "r²SCAN single point with band energies (10 atoms, 900 k-points, bands at 314 k-points, spin-polarised): 14 s on 16 vCPUs (AMD EPYC).", "Together these used 71 vCPU-minutes."]}}